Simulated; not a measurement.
{"formula": "BaPt(AsO4)2", "space_group": "C2/m", "property": "Bader charges", "method": {"name": "r²SCAN, with Bader's analysis of the density", "program": "our DFT code", "known_error": "In our tests on over 100 crystals, our DFT code's and VASP's mean charges of an element differed by 0.01 e in the median, and by about 0.3 e at most, in perchlorates, where our DFT code's match a calculation with all the electrons."}, "notes": ["Sites are numbered by element in the order of the structure's list, and are given only where an element's atoms differ by 0.05 e or more.", "A Bader charge is not an oxidation state: in a salt it's usually smaller, and in an alloy it also counts how the atoms share the space.", "Our own script averages the atoms' charges, and gives any maximum of the density on a bond between two like atoms of a non-metal or metalloid to those atoms.", "The values leave out spin–orbit coupling.", "The remaining notes are on the crystal's structure and ground state.", "In our tests on compounds of Rh, Ir, Pd, Pt or Au with oxygen or a halogen, the gap in r²SCAN was typically 30 to 50% narrower than HSE06's, which may itself be too wide."], "values": {"mean_charges_e": {"Ba": 1.72, "Pt": 1.77, "As": 2.79, "O": -1.13}, "charges_of_unlike_sites_e": {"O1": -1.06, "O2": -1.24, "O3": -1.12}, "mean_basin_volumes_Å3": {"Ba": 25.4, "Pt": 12.1, "As": 8.1, "O": 14.8}}, "structure": {"cell": {"a": 8.154, "b": 5.436, "c": 7.888, "beta": 95.17}, "sites": [["Ba", "2a", 0, 0, 0], ["Pt", "2c", 0, 0, 0.5], ["As", "4i", 0.3732, 0, 0.6948], ["O", "4i", 0.2443, 0, 0.5148], ["O", "4i", 0.312, 0, 0.8899], ["O", "8j", 0.0001, 0.2466, 0.3108]], "relaxed_in": "r²SCAN", "starting_structure": "a calculated one, made by putting other elements into a structure from the Materials Project or the Crystallography Open Database and relaxing it with the learned potential PET-OMat"}, "ground_state": {"method": "r²SCAN", "program": "our DFT code", "energy_above_hull_meV_per_atom": 21, "magnetic_order": "none"}, "run_times": {"this_property": ["Our DFT code, r²SCAN single point with Bader charges (12 atoms, 240 k-points): 19 s on 4 vCPUs (AMD EPYC)."]}}